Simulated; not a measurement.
{"formula": "LaFe10Si2", "space_group": "Immm", "property": "plasma frequency and Fermi velocity", "method": {"name": "r²SCAN", "program": "The DFT code and BoltzTraP2 26.3.1", "known_error": "In our tests on 28 metals, its plasma frequencies missed the measured ones by 13% in the median and were mostly too high, most of all in the magnets Fe and FeSn, at 1.7 and 2.6 times the measured."}, "notes": ["BoltzTraP2 interpolated the bands from 1408 irreducible k-points. The sums over the Fermi surface are at 300 K, without spin–orbit coupling. The plasma frequency is Drude's, unscreened. All electrons are taken to have one mean free path λ, which isn't calculated. Correlations that make electrons heavier are left out.", "These are the figures of the magnetic order that is given, and can change much with that order.", "The remaining notes are on the crystal's structure and ground state.", "r²SCAN puts the magnetic metals Cr, Fe and Co too low in energy beside many of their compounds, so one that has been made can seem unstable, most of all where that element is among its competing phases.", "r²SCAN can give a metal moments that are too large, or that the real one lacks, and can choose the wrong order."], "structure": {"cell": {"a": 4.766, "b": 8.51, "c": 8.6}, "sites": [["La", "2a", 0, 0, 0], ["Fe", "4g", 0, 0.3583, 0], ["Fe", "4h", 0, 0.2746, 0.5], ["Fe", "4i", 0, 0, 0.3615], ["Fe", "8k", 0.25, 0.25, 0.25], ["Si", "4j", 0.5, 0, 0.2428]], "relaxed_in": "r²SCAN", "starting_structure": "a guess, made by putting other elements into another crystal's structure, and relaxing or resizing it with learned potentials"}, "values": {"plasma_frequency_eV": 3.28, "rms_fermi_velocity_1e5_m_per_s": 3.13, "resistivity_times_mean_free_path_1e-16_ohm_m2": 17.9, "lowest_plasma_frequency_eV": 2.94, "highest_plasma_frequency_eV": 3.59, "resistivity_times_mean_free_path_along_best_axis_1e-16_ohm_m2": 15.9, "resistivity_times_mean_free_path_along_worst_axis_1e-16_ohm_m2": 23.6, "spin_polarisation_of_current_percent": 57}, "ground_state": {"method": "r²SCAN", "program": "dft", "energy_above_hull_meV_per_atom": 79, "magnetic_order": "ferromagnetic"}, "notes_on_the_results": {"notes": ["The plasma frequency is 3.59 eV along b, 3.29 along a and 2.94 along c, with a root mean square of 3.28.", "The resistivity times λ is 15.9 × 10⁻¹⁶ Ω m² along a, 16.0 along b and 23.6 along c, with a harmonic mean of 17.9.", "The mean plasma frequency is 2.91 eV for the majority spin and 1.51 eV for the minority spin, which add in squares. In these sums the two spins have 0.17 and 0.40 states per eV and atom, with root-mean-square velocities of 5.13 and 1.72 × 10⁵ m/s. With one relaxation time, the current's spin polarisation is 57%, in favour of the majority spin."]}, "run_times": {"this_property": ["r²SCAN single point with band energies, 11 runs (13 atoms, 540 k-points, spin-polarised): from 27 s (bands at 89 k-points) to 59 s (bands at 352 k-points) on 16 vCPUs (AMD EPYC), summing to 8.4 min.", "BoltzTraP2, band interpolation and Boltzmann transport, 4 runs (13 atoms, 15 bands): from 9 s (89 irreducible k-points) to 17 s (1,408 irreducible k-points) on 4 vCPUs, summing to 44 s.", "Together these used 2.3 vCPU-hours."]}}